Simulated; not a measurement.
{"formula": "FeNi2InC", "space_group": "P4/mmm", "property": "relaxed structure and formation energy", "method": {"name": "r²SCAN", "program": "our DFT code", "known_error": "On magnetic metals in our tests, it missed measured formation enthalpies by 0.08 eV per atom and volumes by 2% on average. Its competing phases and elements may have used any of our builds. Put on one zero, their energies agreed within 0.13 meV per atom in nine of ten, but about one magnetic run in fifty ended in another state."}, "notes": ["A learned potential took the relaxation's first steps, and DFT finished it. No distortion of lower symmetry was looked for, except any that an order of spins or orbitals brings, so the crystal may be unstable against one.", "The hull is built from a list of measured and predicted phases of these elements, in the same method. Most of those were relaxed by a learned potential and then loosely by DFT, which in a few left the potential's cell as it was.", "In our tests the cohesive energies of 22 transition metals missed by 0.4 eV per atom on average, and a compound carries its elements' errors in proportion.", "The states at the Fermi level are averaged over about 0.1 eV.", "Our list of phases has no other structure of this formula, so none was compared.", "r²SCAN puts the magnetic metals Cr, Fe and Co too low in energy beside many of their compounds, so one that has been made can seem unstable, most of all where that element is among its competing phases. In our tests, the formation energies of CoSb, Co₂P, Zr₂Co, HfCo₂, FeGe, FeSi and Cr₃Si lay about 0.1 to 0.2 eV per atom above measured ones, but those of Pt's alloys with Cr or Fe (CrPt₃, FePt, FePt₃ and Fe₃Pt) lay about as far below.", "r²SCAN can give a metal moments that are too large, or that the real one lacks, and can choose the wrong order."], "values": {"formation_energy_eV_per_atom": 0.0, "energy_above_hull_meV_per_atom": 131, "cohesive_energy_eV_per_atom": 4.8, "band_gap_eV": 0.0, "states_at_fermi_level_per_eV_per_atom": 0.39, "unenhanced_sommerfeld_coefficient_mJ_per_K2_per_mol_of_atoms": 0.92, "density_g_per_cm3": 8.61, "volume_Å3_per_atom": 11.57, "magnetic_order": "antiferromagnetic", "kind_of_order_is_decided_in_this_method": true, "net_moment_μB_per_formula_unit": 0.0, "dimensions_of_bonding": 3, "is_polar": false, "nearest_neighbours_Å": {"Fe–C": 1.93, "Ni–C": 1.94, "Ni–In": 2.73}, "neighbours": {"Fe": "2 C at 1.93 Å (180° apart), 8 Ni at 2.73 Å and 4 In at 2.74 Å", "Ni": "2 C at 1.94 Å (180° apart), 4 Fe at 2.73 Å, 4 In at 2.73 Å and 4 Ni at 2.74 Å", "In": "8 Ni at 2.73 Å and 4 Fe at 2.74 Å [cuboctahedron]", "C": "2 Fe at 1.93 Å and 4 Ni at 1.94 Å [CFe₂Ni₄ octahedron]"}, "shortest_distances_of_other_pairs_Å": {"Fe–Fe": 3.86, "In–In": 3.86}, "lowest_mixture_of_other_formulas": [{"formula": "FeNi", "space_group": "P4/mmm", "share_of_atoms": 0.4, "formation_energy_eV_per_atom": -0.105, "structure_is_from": "the Materials Project"}, {"formula": "NiIn", "space_group": "P6/mmm", "share_of_atoms": 0.4, "formation_energy_eV_per_atom": -0.222, "structure_is_from": "the Materials Project"}, {"formula": "C", "share_of_atoms": 0.2}], "energy_above_that_mixture_meV_per_atom": 131}, "structure": {"cell": {"a": 3.871, "c": 3.86}, "sites": [["Fe", "1a", 0, 0, 0], ["Ni", "2e", 0, 0.5, 0.5], ["In", "1c", 0.5, 0.5, 0], ["C", "1b", 0, 0, 0.5]], "relaxed_in": "r²SCAN", "before_relaxation": {"source": "a calculated one from the Alexandria database", "space_group": "P4/mmm", "cell": {"a": 3.893, "c": 3.83}, "sites": [["Fe", "1a", 0, 0, 0], ["Ni", "2e", 0, 0.5, 0.5], ["In", "1c", 0.5, 0.5, 0], ["C", "1b", 0, 0, 0.5]]}}, "repeats": [{"of": "relaxation and ground state", "report": ["VASP relaxed FeNi₂InC again in r²SCAN, from our DFT code's structure but with its own starting spins, with VASP's own PAW files and energies of the elements. Our DFT code's values are in brackets.", "It has space group P4/mmm, with a = 3.872 Å (3.871 Å), c = 3.859 Å (3.860 Å).", "Formation energy: 0.005 eV per atom (0.000).", "Volume: 11.57 Å³ per atom (11.57).", "Gap: 0.00 eV (0.00).", "Net moment: 0.00 μB per formula unit (0.00).", "Largest site moment: 2.10 μB (2.09).", "Magnetism: antiferromagnetic, with no net moment. Spins are opposed in 2/3 of the Fe–Fe pairs at 3.87 Å and in 2/3 at 5.47 Å. The spins form alternating (101) layers, 2.7 Å apart. The moments within atomic spheres, whose radii are about 0.4 of each atom's shortest bond and so grow with it, are Fe ±2.10 μB.", "This is the lowest state found from 11 collinear starts. On the structure relaxed from parallel spins, rougher runs with fewer k-points give the states these energies in meV per Fe, by the share of Fe–Fe pairs that are opposed: this order (half at 3.85 Å and all at 3.89 Å), −36; none at 3.85 Å and all at 3.89 Å, −20; all at 3.85 Å and all at 3.89 Å, −7.8; parallel, 0. With each relaxed and with the full k-points, this state lies 41 meV per Fe below parallel spins. The list leaves out further states, from +31 up."], "run_times": {"this_calculation": ["The learned potential PET-OMat, finite-difference Hessian to precondition DFT's relaxation, 3 runs: from 9 s (10 atoms) to 11 s (5 atoms) on 4 vCPUs (AMD EPYC), summing to 30 s."]}}], "notes_on_the_results": {"notes": ["The formation energy is relative to ferromagnetic bcc Fe, ferromagnetic fcc Ni, tetragonal In and graphite."]}, "run_times": {"relaxation_and_ground_state": ["The learned potential PET-OMat, first guess at the structure, which DFT may not use (5 atoms): 9 s on 4 vCPUs (AMD EPYC).", "Our DFT code, r²SCAN single point, 19 runs: from 6 s (5 atoms, 686 k-points, light settings) to 26 s (10 atoms, 360 k-points, spin-polarised, light settings) on 4 vCPUs (Intel Xeon), summing to 4.8 min.", "Our DFT code, r²SCAN single point (10 atoms, 800 k-points, spin-polarised): 33 s on 16 vCPUs (Intel Xeon).", "Our DFT code, r²SCAN relaxation (5 atoms, 640 k-points, spin-polarised, 6 steps): 20 s on 4 vCPUs (Intel Xeon).", "Our DFT code, r²SCAN relaxation, 2 runs (10 atoms, spin-polarised, 4 steps): 7 s (384 k-points) and 18 s (320 k-points) on 16 vCPUs.", "Our DFT code, r²SCAN single point with band energies (10 atoms, 800 k-points, bands at 283 k-points, spin-polarised): 14 s on 16 vCPUs (AMD EPYC).", "Together these used 40 vCPU-minutes."]}}